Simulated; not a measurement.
{"formula": "BaIn4", "space_group": "I4/mmm", "property": "optical response and colour of a metal", "method": {"name": "r²SCAN", "program": "dft", "known_error": "In our tests on 21 metals, its reflectance near 633 nm missed the measured one by 4 percentage points in the median, but by 19 to 28 in copper, TiN and AuAl₂, and in an earlier test by 38 in VN."}, "notes": ["The spectrum is that of independent particles, without local fields or spin–orbit coupling. The free electrons' damping isn't calculated, but taken as 0.1 eV. The transitions between bands are smeared by 0.1 eV, and their lifetimes, which would smooth peaks and dips, are left out.", "A reflectance is a flat surface's at normal incidence, and the colour is that of its mirror reflection in daylight. They and ε are means over polarisations. The film is free-standing and has that mean ε, and the sunlight is AM1.5G. The sphere is far smaller than the wavelength, and a value for a range is a mean over photon energy. The dip is the lowest clear local minimum from 390 to 750 nm, and its place is only rough.", "The lowest plasmon is taken as the first energy at which ε₁ rises through zero with an ε₂ under 2, or under 5 if that zero is sharp. The strongest peak of energy loss can lie far higher. Over 8 eV ε₁ often grazes zero, so the plasmon can be many eV wide, and another zero could have counted. Its energy hasn't been tested against measurement."], "caution": "The crystal's structure or ground state is in some doubt; see the notes after the results.", "values": {"unscreened_plasma_energy_of_free_electrons_eV": 4.02, "least_unscreened_plasma_energy_over_polarisations_eV": 2.54, "polarisation_of_plasmon_and_onset": "across c", "lowest_plasmon_eV": 10.57, "interband_onset_eV": null, "reflectance_percent": {"450 nm": 66, "550 nm": 61, "633 nm": 59, "650 nm": 58}, "permittivity_at_633_nm": {"ε1": -0.75, "ε2": 26}, "dip_in_reflectance": {"wavelength_nm": 720, "reflectance_percent": 58}, "interband_ε2": {"0.5 eV": 47, "0.75 eV": 28, "1 eV": 25, "1.25 eV": 28, "1.5 eV": 28, "2 eV": 26, "3 eV": 13, "5 eV": 4.0}, "plasmonic_quality_−ε1/ε2_at_633_nm": 0.03, "colour_CIELAB": {"L*": 82, "a*": -1, "b*": -4, "C*": 4}, "sunlight_absorbed_by_an_opaque_piece_percent": 37, "daylight_through_a_10_nm_film_percent": 16, "width_of_hyperbolic_range_eV": 0.17, "absorption_of_a_small_sphere_in_water_um2_per_um3": {"400 to 700 nm": 12, "700 to 1350 nm": 4.9}, "mean_interband_ε2_from_800_to_2500_nm": 29}, "structure": {"cell": {"a": 5.005, "c": 12.104}, "sites": [["Ba", "2a", 0, 0, 0], ["In", "4d", 0, 0.5, 0.25], ["In", "4e", 0, 0, 0.3828]], "relaxed_in": "r²SCAN", "starting_structure": "a calculated one from the Materials Project"}, "ground_state": {"method": "r²SCAN", "program": "dft", "energy_above_hull_meV_per_atom": 0, "magnetic_order": "none"}, "notes_on_the_results": {"notes": ["The free electrons' plasma energy is 4.02 eV (4.6 across c and 2.5 along c). The plasmon is given for light polarised across c, where the crystal conducts best. With the transitions between bands, the lowest plasmon lies at 10.57 eV, where that polarisation's ε₁ rises through zero and ε₂, with the free electrons' part, is 0.22.", "For light polarised across c, the ε₂ of the transitions between bands is already over 1 at 0.3 eV, the lowest energy that is looked at, so no onset is given. A clear window, in which it stays under 1 just above the plasmon, is looked for only where the plasmon lies under 5 eV.", "At 633 nm, by axis, ε is −1.4 + 25i across c and 0.53 + 30i along c.", "The absorption of a small sphere of it in water has no strong, clear peak between 0.5 and 5 eV, but rises to 115 μm² per μm³ by 5 eV. The sphere's plasmon needs ε₁ near −3.5 and a small ε₂.", "From 0.71 eV to 0.88 eV the crystal is hyperbolic: ε₁ is negative for one polarisation and positive for another, and in both larger in size than ε₂. The loss matters least at 0.74 eV, where ε is −45 + 40i across c and 20 + 17i along c. Its lower end is set by the positive ε₁, where ε is 18 + 18i along c. Its upper end is set by the negative ε₁, where ε is −28 + 28i across c.", "The remaining notes are on the crystal's structure and ground state.", "Learned potentials relaxed some other structures of this formula and put them higher, and DFT didn't calculate them, so one may still be lower."]}, "run_times": {"this_property": ["r²SCAN single point with independent-particle optics (5 atoms, 400 k-points, 47 empty bands): 5.1 min on 4 vCPUs (AMD EPYC)."]}}